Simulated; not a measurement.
{"formula": "Ac3FeGa2O9", "space_group": "P-3m1", "property": "refractive index and optical absorption", "method": {"name": "r²SCAN+U by independent particles, moved to HSE06's gap, without excitons, local fields, phonons or spin–orbit coupling", "program": "dft", "known_error": "We have no test on magnets, and in our tests on 54 other crystals with direct gaps over 1.2 eV, it missed the refractive index measured below the gap by 3% on average."}, "notes": ["In a magnet one shift for all transitions is crude, and those within an ion's own shell, which colour many such crystals, are missing.", "The onsets share the error of HSE06's gap. In our tests on 44 magnetic insulators of 3d metals, HSE06 missed the measured gap, mostly an edge of absorption, by 0.7 eV on average, and was usually too wide.", "The remaining notes are on the crystal's structure and ground state.", "In our tests on oxides, the gap in r²SCAN with a U missed measured ones by 0.5 eV on average, and was about as often too wide as too narrow.", "r²SCAN+U can choose the wrong magnetic order, or give one to a crystal that really has none."], "caution": "Some of these results are doubtful; see the notes after them.", "structure": {"cell": {"a": 5.598, "c": 6.855}, "sites": [["Fe", "1a", 0, 0, 0], ["Ga", "2d", "1/3", "2/3", 0.3344], ["Ac", "1b", 0, 0, 0.5], ["Ac", "2d", "1/3", "2/3", 0.8326], ["O", "3f", 0.5, 0, 0.5], ["O", "6i", 0.1681, 0.8319, 0.1687]], "relaxed_in": "r²SCAN+U (U = 2.5 eV on Fe)", "starting_structure": "a calculated one from the Alexandria database"}, "values": {"refractive_index_at_long_wavelengths": 2.09, "electronic_permittivity": 4.38, "refractive_index_at_589_nm": 2.14, "birefringence_at_long_wavelengths": 0.005, "birefringence_at_589_nm": 0.006, "abbe_number": 35, "onset_of_direct_absorption_at_1_per_μm_eV": 4.05, "onset_above_band_gap_eV": 0.59, "onset_of_direct_absorption_at_10_per_μm_eV": 4.58, "direct_absorption_at_589_nm_per_μm": 0, "efficiency_of_an_ideal_solar_cell_0.5_μm_thick_by_direct_absorption_percent": 0.1}, "ground_state": {"method": "r²SCAN+U", "program": "dft", "energy_above_hull_meV_per_atom": 10, "magnetic_order": "antiferromagnetic"}, "notes_on_the_results": {"notes": ["Every transition is moved up by 1.03 eV, which makes the least direct gap 3.51 eV, as in HSE06. The band gap in HSE06 is 3.46 eV, and without phonons nothing is absorbed between the two.", "The transition across r²SCAN+U's least direct gap is forbidden or nearly so: its Kane energy 2|p|²/m is under 0.01 eV. The first transition at that point whose mean Kane energy is 1 eV or more lies 2.02 eV higher.", "Direct absorption that is under 1 per μm, but can still matter in a thick piece, begins at the least direct gap of 3.51 eV.", "Some polarisation reaches 1 per μm at 3.92 eV, and at 4.29 eV all of them do, a spread of 0.37 eV. By axis, it is first reached at 3.94 eV across c and 4.03 eV along c. In between, the strongest absorption falls back to 1.0 per μm, at 4.02 eV.", "Up to 11 eV, the mean ε₂, smoothed by 0.1 eV, has peaks of 2.4 at 5.8 eV, 6.6 at 8.8 eV and 7.1 at 10.6 eV.", "The order of its spins splits polarisations that the given structure makes alike, so the spread of the onsets is unsure, and the birefringence may owe something to that order.", "The remaining notes are on the crystal's structure and ground state.", "A non-collinear magnetic order, of which none was calculated, is likely to be lower."]}, "run_times": {"this_property": ["HSE06 single point with band energies (30 atoms, 12 k-points, bands at 3 k-points, spin-polarised): 72 s on 32 vCPUs (Intel Xeon).", "r²SCAN+U single point with independent-particle optics, 2 runs (30 atoms, 144 k-points, spin-polarised): 2.4 min (1 k-point for the optics, 124 empty bands) and 4.9 h (165 empty bands, k·p interpolation between the k-points) on 16 vCPUs (Intel Xeon).", "Together these used 79 vCPU-hours."]}}